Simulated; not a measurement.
{"formula": "BaYAg2", "space_group": "P4/mmm", "property": "electric field gradients and quadrupole couplings", "method": {"name": "r²SCAN", "program": "dft", "known_error": "In our tests on 74 crystals, 83 quadrupole couplings of various elements lay typically 10% from the measured ones, and within 25% four times in five, though small ones can be far off."}, "notes": ["The gradients are for atoms at rest. Vzz is the tensor's principal value of largest size. A coupling is the size of eQVzz/h, for the isotope's tabulated quadrupole moment Q (Stone, IAEA, INDC(NDS)-0833, 2021)."], "caution": "Some of these results are doubtful; see the notes after them.", "values": {"sites": {"Ba": {"Vzz_1e21_V_per_m2": -10.7, "asymmetry": 0.0, "Vzz_axis": "along c (towards a neighbouring Y)", "isotope": "137Ba", "quadrupole_coupling_size_MHz": 60.9, "highest_NQR_line_MHz": 30.5}, "Y": {"Vzz_1e21_V_per_m2": 5.02, "asymmetry": 0.0}, "Ag": {"Vzz_1e21_V_per_m2": -1.64, "asymmetry": 0.0}}}, "structure": {"cell": {"a": 3.811, "c": 7.795}, "sites": [["Ba", "1a", 0, 0, 0], ["Y", "1b", 0, 0, 0.5], ["Ag", "2h", 0.5, 0.5, 0.3053]], "relaxed_in": "r²SCAN", "starting_structure": "a calculated one from the Alexandria database"}, "ground_state": {"method": "r²SCAN", "program": "dft", "energy_above_hull_meV_per_atom": 49, "magnetic_order": "none"}, "notes_on_the_results": {"notes": ["At Y and Ag, a coarser mesh of k-points may change the gradient by up to a quarter, or by 0.04 × 10²¹ V/m² where it is small."]}, "run_times": {"this_property": ["r²SCAN single point with electric field gradients (4 atoms, 8,820 k-points): 11 s on 16 vCPUs (AMD EPYC).", "r²SCAN single point with electric field gradients (4 atoms, 3,388 k-points): 44 s on 4 vCPUs (Intel Xeon).", "Together these used 5.9 vCPU-minutes."]}}